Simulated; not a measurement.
{"series": "Dopants on 1.56% of the In sites of InSb (2.3×10²⁰ cm⁻³)", "what_changes": "the dopant", "about": "These values are gathered from the members' own records, and the series may have further members that aren't given here. A pair of members is compared in the methods that have both. The methods disagree on it if two put it in opposite orders, each by more than any stated margin, and it's otherwise too close to tell if one is within that margin. Signs are counted likewise. A percentage is null where the mean size is within the margin. Agreement between methods doesn't show that they're right.", "quantities": [{"quantity": "free electrons for each dopant, with holes negative", "methods_and_checks": ["Plane-wave PAW calculations in VASP 6.6.1 (our patched build) of ordered supercells with the undoped lattice, on r²SCAN's structures (with rVV10 in a layered host), with no spin–orbit coupling. Our own script unfolds their bands onto the host's."], "members": [{"member": "Be", "r²SCAN": -1.0, "TASK": -1.0, "LAK": -1.0}, {"member": "C", "note": "In r²SCAN, TASK and LAK a band edge isn't well defined.", "r²SCAN": 0.0, "TASK": 0.0, "LAK": 0.0}, {"member": "Mg", "r²SCAN": -1.0, "TASK": -1.0, "LAK": -1.0}, {"member": "Si", "r²SCAN": 1.0, "TASK": 1.0, "LAK": 1.0}, {"member": "Zn", "r²SCAN": -1.0, "TASK": -1.0, "LAK": -1.0}, {"member": "Ge", "note": "In r²SCAN, TASK and LAK its carriers are neither clearly free nor clearly bound. In r²SCAN, TASK and LAK a band edge isn't well defined."}, {"member": "Cd", "r²SCAN": -1.0, "TASK": -1.0, "LAK": -1.0}, {"member": "Sn", "r²SCAN": 1.0, "TASK": 1.0, "LAK": 1.0}], "agreement": {"margin": 0.15, "all methods": {"on_each_member's_sign": {"agree": 6, "disagree": 0, "too_close_to_tell": 1}, "on_each_pair's_order": {"agree": 14, "disagree": 0, "too_close_to_tell": 7}}, "TASK against r²SCAN": {"on_each_member's_sign": {"agree": 6, "disagree": 0, "too_close_to_tell": 1}, "on_each_pair's_order": {"agree": 14, "disagree": 0, "too_close_to_tell": 7}, "mean_difference": 0.0, "mean_absolute_difference_as_percent_of_the_mean_size": 0.0, "mean_absolute_difference_in_changes_between_members_as_percent_of_their_mean_size": 0.0}, "LAK against r²SCAN": {"on_each_member's_sign": {"agree": 6, "disagree": 0, "too_close_to_tell": 1}, "on_each_pair's_order": {"agree": 14, "disagree": 0, "too_close_to_tell": 7}, "mean_difference": 0.0, "mean_absolute_difference_as_percent_of_the_mean_size": 0.0, "mean_absolute_difference_in_changes_between_members_as_percent_of_their_mean_size": 0.0}}}, {"quantity": "the change in the gap between the host's band edges, at the undoped lattice, in eV", "methods_and_checks": ["Plane-wave PAW calculations in VASP 6.6.1 (our patched build) of ordered supercells with the undoped lattice, on r²SCAN's structures (with rVV10 in a layered host), with no spin–orbit coupling. Our own script unfolds their bands onto the host's. None of these functionals has the carriers' dynamical screening, which narrows a real doped crystal's gap, and only the hybrid has part of their exchange. The gap's narrowing by carriers missed our check: for Si in β-Ga₂O₃ and Zn in GaAs, HSE06 gave only about 12% of that inferred from measurements, and the meta-GGAs about 5%. For 11 isovalent dopants in tetrahedral hosts and In₂O₃, HSE06's change of gap, with the lattice free, always had the measured sign, and a median error of 0.02 eV, or 18% (15 to 34% in the meta-GGAs). It missed our check on the differences between one host's dopants. The array's shape matters. For 147 dopants in two shapes of cell, scaled to one concentration, r²SCAN's change of gap differed by a median of 0.012 eV (28% of it), and for one in ten by over 0.04 eV, or more than its own size. The edges are the host's own, at Γ and at Γ, and each is the mean of any states that the dopant splits, at one k-point of the cell. Its own states, a split-off one or another valley may lie further into the gap."], "members": [{"member": "Be", "r²SCAN": 0.015, "TASK": 0.015, "LAK": 0.006}, {"member": "C", "note": "In r²SCAN, TASK and LAK a band edge isn't well defined."}, {"member": "Mg", "r²SCAN": 0.029, "TASK": 0.037, "LAK": 0.023}, {"member": "Si", "r²SCAN": -0.071, "TASK": -0.071, "LAK": -0.081}, {"member": "Zn", "r²SCAN": -0.002, "TASK": -0.001, "LAK": -0.007}, {"member": "Ge", "note": "In r²SCAN, TASK and LAK its carriers are neither clearly free nor clearly bound. In r²SCAN, TASK and LAK a band edge isn't well defined."}, {"member": "Cd", "r²SCAN": -0.004, "TASK": -0.004, "LAK": -0.01}, {"member": "Sn", "r²SCAN": -0.041, "TASK": -0.053, "LAK": -0.048}], "agreement": {"margin": 0.01, "all methods": {"on_each_member's_sign": {"agree": 3, "disagree": 0, "too_close_to_tell": 3}, "on_each_pair's_order": {"agree": 14, "disagree": 0, "too_close_to_tell": 1}}, "TASK against r²SCAN": {"on_each_member's_sign": {"agree": 4, "disagree": 0, "too_close_to_tell": 2}, "on_each_pair's_order": {"agree": 14, "disagree": 0, "too_close_to_tell": 1}, "mean_difference": -0.0005, "mean_absolute_difference_as_percent_of_the_mean_size": 13.0, "mean_absolute_difference_in_changes_between_members_as_percent_of_their_mean_size": 15.4}, "LAK against r²SCAN": {"on_each_member's_sign": {"agree": 3, "disagree": 0, "too_close_to_tell": 3}, "on_each_pair's_order": {"agree": 14, "disagree": 0, "too_close_to_tell": 1}, "mean_difference": -0.00717, "mean_absolute_difference_as_percent_of_the_mean_size": 26.5, "mean_absolute_difference_in_changes_between_members_as_percent_of_their_mean_size": 5.2}}}, {"quantity": "the change in the gap once the lattice is free, in eV", "methods_and_checks": ["Plane-wave PAW calculations in VASP 6.6.1 (our patched build) of ordered supercells with the undoped lattice, on r²SCAN's structures (with rVV10 in a layered host), with no spin–orbit coupling. Our own script unfolds their bands onto the host's. None of these functionals has the carriers' dynamical screening, which narrows a real doped crystal's gap, and only the hybrid has part of their exchange. The gap's narrowing by carriers missed our check: for Si in β-Ga₂O₃ and Zn in GaAs, HSE06 gave only about 12% of that inferred from measurements, and the meta-GGAs about 5%. For 11 isovalent dopants in tetrahedral hosts and In₂O₃, HSE06's change of gap, with the lattice free, always had the measured sign, and a median error of 0.02 eV, or 18% (15 to 34% in the meta-GGAs). It missed our check on the differences between one host's dopants. The array's shape matters. For 147 dopants in two shapes of cell, scaled to one concentration, r²SCAN's change of gap differed by a median of 0.012 eV (28% of it), and for one in ten by over 0.04 eV, or more than its own size. The edges are the host's own, at Γ and at Γ, and each is the mean of any states that the dopant splits, at one k-point of the cell. Its own states, a split-off one or another valley may lie further into the gap. To that is added the undoped host's change of gap, in r²SCAN, under the strain that would free the doped cell."], "members": [{"member": "Be", "r²SCAN": 0.059, "TASK": 0.059, "LAK": 0.05}, {"member": "C", "note": "In r²SCAN, TASK and LAK a band edge isn't well defined."}, {"member": "Mg", "r²SCAN": 0.036, "TASK": 0.044, "LAK": 0.03}, {"member": "Zn", "r²SCAN": 0.022, "TASK": 0.023, "LAK": 0.017}, {"member": "Cd", "r²SCAN": 0.002, "TASK": 0.002, "LAK": -0.004}], "agreement": {"margin": 0.01, "all methods": {"on_each_member's_sign": {"agree": 3, "disagree": 0, "too_close_to_tell": 1}, "on_each_pair's_order": {"agree": 6, "disagree": 0}}, "TASK against r²SCAN": {"on_each_member's_sign": {"agree": 3, "disagree": 0, "too_close_to_tell": 1}, "on_each_pair's_order": {"agree": 6, "disagree": 0}, "mean_difference": 0.00225, "mean_absolute_difference_as_percent_of_the_mean_size": 7.6, "mean_absolute_difference_in_changes_between_members_as_percent_of_their_mean_size": 13.5}, "LAK against r²SCAN": {"on_each_member's_sign": {"agree": 3, "disagree": 0, "too_close_to_tell": 1}, "on_each_pair's_order": {"agree": 6, "disagree": 0}, "mean_difference": -0.0065, "mean_absolute_difference_as_percent_of_the_mean_size": 21.8, "mean_absolute_difference_in_changes_between_members_as_percent_of_their_mean_size": 6.5}}}, {"quantity": "the Fermi level's depth into the valence band, in eV", "methods_and_checks": ["Plane-wave PAW calculations in VASP 6.6.1 (our patched build) of ordered supercells with the undoped lattice, on r²SCAN's structures (with rVV10 in a layered host), with no spin–orbit coupling. Our own script unfolds their bands onto the host's. The rise of the absorption edge, or of the Fermi level over the valence edge, missed our check: for 10 donors in oxides and GaN, HSE06's was always above the measured one, by a median of 0.24 eV, or 82%, and the meta-GGAs' by 0.23 to 0.29 eV. It had the right order in 39 of the 41 pairs of one lab's samples that differ by over 0.05 eV. Between two shapes of cell, for 120 donors and acceptors in r²SCAN, the dopant's effect on the Fermi level differed by a median of 0.006 eV (2% of its depth), and for one in ten by over 0.04 eV (9%). Its effect on the mass differed by under 4% of the mass for nine in ten."], "members": [{"member": "Be", "r²SCAN": 0.124, "TASK": 0.131, "LAK": 0.124}, {"member": "Mg", "r²SCAN": 0.125, "TASK": 0.131, "LAK": 0.123}, {"member": "Zn", "r²SCAN": 0.126, "TASK": 0.132, "LAK": 0.124}, {"member": "Cd", "r²SCAN": 0.126, "TASK": 0.132, "LAK": 0.124}], "agreement": {"margin": 0.03, "all methods": {"on_each_member's_sign": {"agree": 4, "disagree": 0}, "on_each_pair's_order": {"agree": 0, "disagree": 0, "too_close_to_tell": 6}}, "TASK against r²SCAN": {"on_each_member's_sign": {"agree": 4, "disagree": 0}, "on_each_pair's_order": {"agree": 0, "disagree": 0, "too_close_to_tell": 6}, "mean_difference": 0.00625, "mean_absolute_difference_as_percent_of_the_mean_size": 5.0, "mean_absolute_difference_in_changes_between_members_as_percent_of_their_mean_size": null}, "LAK against r²SCAN": {"on_each_member's_sign": {"agree": 4, "disagree": 0}, "on_each_pair's_order": {"agree": 0, "disagree": 0, "too_close_to_tell": 6}, "mean_difference": -0.0015, "mean_absolute_difference_as_percent_of_the_mean_size": 1.2, "mean_absolute_difference_in_changes_between_members_as_percent_of_their_mean_size": null}}}, {"quantity": "the holes' optical mass, in free electron masses", "methods_and_checks": ["Plane-wave PAW calculations in VASP 6.6.1 (our patched build) of ordered supercells with the undoped lattice, on r²SCAN's structures (with rVV10 in a layered host), with no spin–orbit coupling. Our own script unfolds their bands onto the host's. The masses missed our check against measured plasma energies: for 10 pairs of host and dopant, HSE06's median error was 32%, and the meta-GGAs' 19 to 34%. In HSE06, Mo in In₂O₃ got no mass, and counts as a miss. P in Ge was within 1%, Sn in In₂O₃ about 10% too light, C in GaAs 45% too heavy, and Nb in SrTiO₃ 65% too light. Two labs' masses for Al in ZnO themselves differ by a factor of 1.8. Between two shapes of cell, for 120 donors and acceptors in r²SCAN, the dopant's effect on the Fermi level differed by a median of 0.006 eV (2% of its depth), and for one in ten by over 0.04 eV (9%). Its effect on the mass differed by under 4% of the mass for nine in ten."], "members": [{"member": "Be", "r²SCAN": 0.359, "TASK": 0.348, "LAK": 0.365}, {"member": "Mg", "r²SCAN": 0.361, "TASK": 0.35, "LAK": 0.368}, {"member": "Zn", "r²SCAN": 0.357, "TASK": 0.346, "LAK": 0.364}, {"member": "Cd", "r²SCAN": 0.359, "TASK": 0.349, "LAK": 0.367}], "agreement": {"margin": 0.03, "all methods": {"on_each_member's_sign": {"agree": 4, "disagree": 0}, "on_each_pair's_order": {"agree": 0, "disagree": 0, "too_close_to_tell": 6}}, "TASK against r²SCAN": {"on_each_member's_sign": {"agree": 4, "disagree": 0}, "on_each_pair's_order": {"agree": 0, "disagree": 0, "too_close_to_tell": 6}, "mean_difference": -0.0108, "mean_absolute_difference_as_percent_of_the_mean_size": 3.0, "mean_absolute_difference_in_changes_between_members_as_percent_of_their_mean_size": null}, "LAK against r²SCAN": {"on_each_member's_sign": {"agree": 4, "disagree": 0}, "on_each_pair's_order": {"agree": 0, "disagree": 0, "too_close_to_tell": 6}, "mean_difference": 0.007, "mean_absolute_difference_as_percent_of_the_mean_size": 1.9, "mean_absolute_difference_in_changes_between_members_as_percent_of_their_mean_size": null}}}, {"quantity": "the holes' optical mass over that of the undoped host's rigid bands with as many, less one, in %", "methods_and_checks": ["Plane-wave PAW calculations in VASP 6.6.1 (our patched build) of ordered supercells with the undoped lattice, on r²SCAN's structures (with rVV10 in a layered host), with no spin–orbit coupling. Our own script unfolds their bands onto the host's. Between two shapes of cell, for 120 donors and acceptors in r²SCAN, the dopant's effect on the Fermi level differed by a median of 0.006 eV (2% of its depth), and for one in ten by over 0.04 eV (9%). Its effect on the mass differed by under 4% of the mass for nine in ten."], "members": [{"member": "Be", "r²SCAN": 1.0, "TASK": 1.0, "LAK": 1.0}, {"member": "Mg", "r²SCAN": 2.0, "TASK": 2.0, "LAK": 2.0}, {"member": "Zn", "r²SCAN": 1.0, "TASK": 1.0, "LAK": 1.0}, {"member": "Cd", "r²SCAN": 1.0, "TASK": 2.0, "LAK": 2.0}], "agreement": {"margin": 8.0, "all methods": {"on_each_member's_sign": {"agree": 0, "disagree": 0, "too_close_to_tell": 4}, "on_each_pair's_order": {"agree": 0, "disagree": 0, "too_close_to_tell": 6}}, "TASK against r²SCAN": {"on_each_member's_sign": {"agree": 0, "disagree": 0, "too_close_to_tell": 4}, "on_each_pair's_order": {"agree": 0, "disagree": 0, "too_close_to_tell": 6}, "mean_difference": 0.25, "mean_absolute_difference_as_percent_of_the_mean_size": null, "mean_absolute_difference_in_changes_between_members_as_percent_of_their_mean_size": null}, "LAK against r²SCAN": {"on_each_member's_sign": {"agree": 0, "disagree": 0, "too_close_to_tell": 4}, "on_each_pair's_order": {"agree": 0, "disagree": 0, "too_close_to_tell": 6}, "mean_difference": 0.25, "mean_absolute_difference_as_percent_of_the_mean_size": null, "mean_absolute_difference_in_changes_between_members_as_percent_of_their_mean_size": null}}}, {"quantity": "the rise of the vertical absorption edge with holes, at the undoped lattice, in eV", "methods_and_checks": ["Plane-wave PAW calculations in VASP 6.6.1 (our patched build) of ordered supercells with the undoped lattice, on r²SCAN's structures (with rVV10 in a layered host), with no spin–orbit coupling. Our own script unfolds their bands onto the host's. None of these functionals has the carriers' dynamical screening, which narrows a real doped crystal's gap, and only the hybrid has part of their exchange. The rise of the absorption edge, or of the Fermi level over the valence edge, missed our check: for 10 donors in oxides and GaN, HSE06's was always above the measured one, by a median of 0.24 eV, or 82%, and the meta-GGAs' by 0.23 to 0.29 eV. It had the right order in 39 of the 41 pairs of one lab's samples that differ by over 0.05 eV."], "members": [{"member": "Be", "r²SCAN": 0.259, "TASK": 0.265, "LAK": 0.242}, {"member": "Mg", "r²SCAN": 0.273, "TASK": 0.286, "LAK": 0.26}, {"member": "Zn", "r²SCAN": 0.244, "TASK": 0.249, "LAK": 0.23}, {"member": "Cd", "r²SCAN": 0.242, "TASK": 0.246, "LAK": 0.227}], "agreement": {"margin": 0.03, "all methods": {"on_each_member's_sign": {"agree": 4, "disagree": 0}, "on_each_pair's_order": {"agree": 1, "disagree": 0, "too_close_to_tell": 5}}, "TASK against r²SCAN": {"on_each_member's_sign": {"agree": 4, "disagree": 0}, "on_each_pair's_order": {"agree": 1, "disagree": 0, "too_close_to_tell": 5}, "mean_difference": 0.007, "mean_absolute_difference_as_percent_of_the_mean_size": 2.8, "mean_absolute_difference_in_changes_between_members_as_percent_of_their_mean_size": null}, "LAK against r²SCAN": {"on_each_member's_sign": {"agree": 4, "disagree": 0}, "on_each_pair's_order": {"agree": 1, "disagree": 0, "too_close_to_tell": 5}, "mean_difference": -0.0147, "mean_absolute_difference_as_percent_of_the_mean_size": 5.8, "mean_absolute_difference_in_changes_between_members_as_percent_of_their_mean_size": null}}}, {"quantity": "the lattice's mean linear strain over the dopants' density, in Å³", "methods_and_checks": ["r²SCAN in VASP 6.6.1 (our patched build): the stress of an ordered supercell, relaxed at the undoped lattice, over the host's stiffness. Against measured lattices, for 17 dopants in Si, Ge, diamond, GaAs, GaSb and two oxides, the median error in the strain over the dopants' density was 0.25 Å³, or 9%, with every sign right, which passed our check. In those oxides, Nb's in SrTiO₃ was 1% too large, and Sn's in In₂O₃ 37% too small. It has no layered host."], "members": [{"member": "Be", "r²SCAN": -10.69}, {"member": "C", "note": "In r²SCAN, TASK and LAK a band edge isn't well defined.", "r²SCAN": -12.89}, {"member": "Mg", "r²SCAN": -1.75}, {"member": "Zn", "r²SCAN": -5.84}, {"member": "Cd", "r²SCAN": -1.37}]}, {"quantity": "the scattering potential for holes, in eV Å³", "methods_and_checks": ["Plane-wave PAW calculations in VASP 6.6.1 (our patched build) of ordered supercells with the undoped lattice, on r²SCAN's structures (with rVV10 in a layered host), with no spin–orbit coupling. Our own script unfolds their bands onto the host's. The array folds host states near the valence edge onto each other, and the dopant's self-consistent potential mixes them. The scattering potential is the root-mean-square matrix element between those that first become nearly level, about 0.18 eV from the edge and 0.42 Å⁻¹ apart, times the cell's volume. Where a second band is nearly level at the same wavevector, the mean includes the element with it too, which may be zero by symmetry. In the Born approximation the rate of scattering between them goes as its square. It isn't a mobility, and says nothing of scattering between other states. It's left out where the dopant mixes them strongly with further levels. It hasn't been checked against measurements."], "members": [{"member": "Be", "r²SCAN": 20.0, "TASK": 22.0, "LAK": 21.0}, {"member": "Mg", "r²SCAN": 28.0, "TASK": 25.0, "LAK": 27.0}, {"member": "Zn", "r²SCAN": 39.0, "TASK": 40.0, "LAK": 40.0}, {"member": "Cd", "r²SCAN": 57.0, "TASK": 57.0, "LAK": 58.0}], "agreement": {"margin": 10.0, "all methods": {"on_each_member's_sign": {"agree": 4, "disagree": 0}, "on_each_pair's_order": {"agree": 5, "disagree": 0, "too_close_to_tell": 1}}, "TASK against r²SCAN": {"on_each_member's_sign": {"agree": 4, "disagree": 0}, "on_each_pair's_order": {"agree": 5, "disagree": 0, "too_close_to_tell": 1}, "mean_difference": 0.0, "mean_absolute_difference_as_percent_of_the_mean_size": 4.2, "mean_absolute_difference_in_changes_between_members_as_percent_of_their_mean_size": 13.1}, "LAK against r²SCAN": {"on_each_member's_sign": {"agree": 4, "disagree": 0}, "on_each_pair's_order": {"agree": 5, "disagree": 0, "too_close_to_tell": 1}, "mean_difference": 0.5, "mean_absolute_difference_as_percent_of_the_mean_size": 2.8, "mean_absolute_difference_in_changes_between_members_as_percent_of_their_mean_size": 4.9}}}, {"quantity": "the Fermi level's depth into the conduction band, in eV", "methods_and_checks": ["Plane-wave PAW calculations in VASP 6.6.1 (our patched build) of ordered supercells with the undoped lattice, on r²SCAN's structures (with rVV10 in a layered host), with no spin–orbit coupling. Our own script unfolds their bands onto the host's. The rise of the absorption edge, or of the Fermi level over the valence edge, missed our check: for 10 donors in oxides and GaN, HSE06's was always above the measured one, by a median of 0.24 eV, or 82%, and the meta-GGAs' by 0.23 to 0.29 eV. It had the right order in 39 of the 41 pairs of one lab's samples that differ by over 0.05 eV. Between two shapes of cell, for 120 donors and acceptors in r²SCAN, the dopant's effect on the Fermi level differed by a median of 0.006 eV (2% of its depth), and for one in ten by over 0.04 eV (9%). Its effect on the mass differed by under 4% of the mass for nine in ten."], "members": [{"member": "Si", "r²SCAN": 0.879, "TASK": 0.931, "LAK": 0.807}, {"member": "Sn", "r²SCAN": 0.859, "TASK": 0.924, "LAK": 0.785}], "agreement": {"margin": 0.03, "all methods": {"on_each_member's_sign": {"agree": 2, "disagree": 0}, "on_each_pair's_order": {"agree": 0, "disagree": 0, "too_close_to_tell": 1}}, "TASK against r²SCAN": {"on_each_member's_sign": {"agree": 2, "disagree": 0}, "on_each_pair's_order": {"agree": 0, "disagree": 0, "too_close_to_tell": 1}, "mean_difference": 0.0585, "mean_absolute_difference_as_percent_of_the_mean_size": 6.7, "mean_absolute_difference_in_changes_between_members_as_percent_of_their_mean_size": null}, "LAK against r²SCAN": {"on_each_member's_sign": {"agree": 2, "disagree": 0}, "on_each_pair's_order": {"agree": 0, "disagree": 0, "too_close_to_tell": 1}, "mean_difference": -0.073, "mean_absolute_difference_as_percent_of_the_mean_size": 8.4, "mean_absolute_difference_in_changes_between_members_as_percent_of_their_mean_size": null}}}, {"quantity": "the electrons' optical mass, in free electron masses", "methods_and_checks": ["Plane-wave PAW calculations in VASP 6.6.1 (our patched build) of ordered supercells with the undoped lattice, on r²SCAN's structures (with rVV10 in a layered host), with no spin–orbit coupling. Our own script unfolds their bands onto the host's. The masses missed our check against measured plasma energies: for 10 pairs of host and dopant, HSE06's median error was 32%, and the meta-GGAs' 19 to 34%. In HSE06, Mo in In₂O₃ got no mass, and counts as a miss. P in Ge was within 1%, Sn in In₂O₃ about 10% too light, C in GaAs 45% too heavy, and Nb in SrTiO₃ 65% too light. Two labs' masses for Al in ZnO themselves differ by a factor of 1.8. Between two shapes of cell, for 120 donors and acceptors in r²SCAN, the dopant's effect on the Fermi level differed by a median of 0.006 eV (2% of its depth), and for one in ten by over 0.04 eV (9%). Its effect on the mass differed by under 4% of the mass for nine in ten."], "members": [{"member": "Si", "r²SCAN": 0.159, "TASK": 0.175, "LAK": 0.164}, {"member": "Sn", "r²SCAN": 0.158, "TASK": 0.174, "LAK": 0.163}], "agreement": {"margin": 0.01, "all methods": {"on_each_member's_sign": {"agree": 2, "disagree": 0}, "on_each_pair's_order": {"agree": 0, "disagree": 0, "too_close_to_tell": 1}}, "TASK against r²SCAN": {"on_each_member's_sign": {"agree": 2, "disagree": 0}, "on_each_pair's_order": {"agree": 0, "disagree": 0, "too_close_to_tell": 1}, "mean_difference": 0.016, "mean_absolute_difference_as_percent_of_the_mean_size": 10.1, "mean_absolute_difference_in_changes_between_members_as_percent_of_their_mean_size": null}, "LAK against r²SCAN": {"on_each_member's_sign": {"agree": 2, "disagree": 0}, "on_each_pair's_order": {"agree": 0, "disagree": 0, "too_close_to_tell": 1}, "mean_difference": 0.005, "mean_absolute_difference_as_percent_of_the_mean_size": 3.2, "mean_absolute_difference_in_changes_between_members_as_percent_of_their_mean_size": null}}}, {"quantity": "the electrons' optical mass over that of the undoped host's rigid bands with as many, less one, in %", "methods_and_checks": ["Plane-wave PAW calculations in VASP 6.6.1 (our patched build) of ordered supercells with the undoped lattice, on r²SCAN's structures (with rVV10 in a layered host), with no spin–orbit coupling. Our own script unfolds their bands onto the host's. Between two shapes of cell, for 120 donors and acceptors in r²SCAN, the dopant's effect on the Fermi level differed by a median of 0.006 eV (2% of its depth), and for one in ten by over 0.04 eV (9%). Its effect on the mass differed by under 4% of the mass for nine in ten."], "members": [{"member": "Si", "r²SCAN": 0.0, "TASK": 1.0, "LAK": 0.0}, {"member": "Sn", "r²SCAN": -1.0, "TASK": 0.0, "LAK": 0.0}], "agreement": {"margin": 8.0, "all methods": {"on_each_member's_sign": {"agree": 0, "disagree": 0, "too_close_to_tell": 2}, "on_each_pair's_order": {"agree": 0, "disagree": 0, "too_close_to_tell": 1}}, "TASK against r²SCAN": {"on_each_member's_sign": {"agree": 0, "disagree": 0, "too_close_to_tell": 2}, "on_each_pair's_order": {"agree": 0, "disagree": 0, "too_close_to_tell": 1}, "mean_difference": 1.0, "mean_absolute_difference_as_percent_of_the_mean_size": null, "mean_absolute_difference_in_changes_between_members_as_percent_of_their_mean_size": null}, "LAK against r²SCAN": {"on_each_member's_sign": {"agree": 0, "disagree": 0, "too_close_to_tell": 2}, "on_each_pair's_order": {"agree": 0, "disagree": 0, "too_close_to_tell": 1}, "mean_difference": 0.5, "mean_absolute_difference_as_percent_of_the_mean_size": null, "mean_absolute_difference_in_changes_between_members_as_percent_of_their_mean_size": null}}}, {"quantity": "the rise of the vertical absorption edge with electrons, at the undoped lattice, in eV", "methods_and_checks": ["Plane-wave PAW calculations in VASP 6.6.1 (our patched build) of ordered supercells with the undoped lattice, on r²SCAN's structures (with rVV10 in a layered host), with no spin–orbit coupling. Our own script unfolds their bands onto the host's. None of these functionals has the carriers' dynamical screening, which narrows a real doped crystal's gap, and only the hybrid has part of their exchange. The rise of the absorption edge, or of the Fermi level over the valence edge, missed our check: for 10 donors in oxides and GaN, HSE06's was always above the measured one, by a median of 0.24 eV, or 82%, and the meta-GGAs' by 0.23 to 0.29 eV. It had the right order in 39 of the 41 pairs of one lab's samples that differ by over 0.05 eV."], "members": [{"member": "Si", "r²SCAN": 0.843, "TASK": 0.911, "LAK": 0.762}, {"member": "Sn", "r²SCAN": 0.853, "TASK": 0.923, "LAK": 0.772}], "agreement": {"margin": 0.03, "all methods": {"on_each_member's_sign": {"agree": 2, "disagree": 0}, "on_each_pair's_order": {"agree": 0, "disagree": 0, "too_close_to_tell": 1}}, "TASK against r²SCAN": {"on_each_member's_sign": {"agree": 2, "disagree": 0}, "on_each_pair's_order": {"agree": 0, "disagree": 0, "too_close_to_tell": 1}, "mean_difference": 0.069, "mean_absolute_difference_as_percent_of_the_mean_size": 8.1, "mean_absolute_difference_in_changes_between_members_as_percent_of_their_mean_size": null}, "LAK against r²SCAN": {"on_each_member's_sign": {"agree": 2, "disagree": 0}, "on_each_pair's_order": {"agree": 0, "disagree": 0, "too_close_to_tell": 1}, "mean_difference": -0.081, "mean_absolute_difference_as_percent_of_the_mean_size": 9.6, "mean_absolute_difference_in_changes_between_members_as_percent_of_their_mean_size": null}}}]}